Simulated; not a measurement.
{"formula": "Ti6Sn2P", "space_group": "P-62m", "property": "plasma frequency and Fermi velocity", "method": {"name": "r²SCAN", "program": "The DFT code and BoltzTraP2 26.3.1", "known_error": "In our tests on 28 metals, its plasma frequencies missed the measured ones by 13% in the median and were mostly too high, most of all in the magnets Fe and FeSn, at 1.7 and 2.6 times the measured."}, "notes": ["BoltzTraP2 interpolated the bands from 120 irreducible k-points. The sums over the Fermi surface are at 300 K, without spin–orbit coupling. The plasma frequency is Drude's, unscreened. All electrons are taken to have one mean free path λ, which isn't calculated. Correlations that make electrons heavier are left out."], "values": {"plasma_frequency_eV": 2.39, "rms_fermi_velocity_1e5_m_per_s": 2.35, "resistivity_times_mean_free_path_1e-16_ohm_m2": 22.7, "lowest_plasma_frequency_eV": 1.61, "highest_plasma_frequency_eV": 3.45, "resistivity_times_mean_free_path_along_best_axis_1e-16_ohm_m2": 11.7, "resistivity_times_mean_free_path_along_worst_axis_1e-16_ohm_m2": 42.8}, "structure": {"cell": {"a": 7.143, "c": 3.557}, "sites": [["Ti", "3f", 0.2371, 0, 0], ["Ti", "3g", 0.6265, 0, 0.5], ["Sn", "2c", "1/3", "2/3", 0], ["P", "1b", 0, 0, 0.5]], "relaxed_in": "r²SCAN", "starting_structure": "a calculated one from the Open Quantum Materials Database"}, "ground_state": {"method": "r²SCAN", "program": "dft", "energy_above_hull_meV_per_atom": 0, "magnetic_order": "none"}, "notes_on_the_results": {"notes": ["The plasma frequency is 1.61 eV in the ab plane and 3.45 along c, with a root mean square of 2.39. On their own k-mesh, these sums have 0.69 states per eV and atom at the Fermi level.", "The resistivity times λ is 42.8 × 10⁻¹⁶ Ω m² in the ab plane and 11.7 along c, with a harmonic mean of 22.7."]}, "run_times": {"this_property": ["r²SCAN single point with band energies, 2 runs (9 atoms, 396 k-points): 23 s (bands at 56 k-points) and 36 s (bands at 120 k-points) on 4 vCPUs (AMD EPYC).", "r²SCAN single point with band energies (9 atoms, 396 k-points, bands at 320 k-points): 22 s on 16 vCPUs (AMD EPYC).", "BoltzTraP2, band interpolation and Boltzmann transport, 2 runs (9 atoms, 7 bands): 5 s (56 irreducible k-points) and 5 s (120 irreducible k-points) on 4 vCPUs (AMD EPYC).", "Together these used 10 vCPU-minutes."]}}